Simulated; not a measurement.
{"formula": "ZnMn3N2", "space_group": "P6_3/mmc", "property": "magnetic moments under pressure", "method": {"name": "r²SCAN, from cells of slightly less and more volume with the shape and atoms relaxed, at 0 K", "program": "dft", "known_error": "In our tests of r²SCAN on three strongly magnetic metals, the net moment's fall with pressure was within 12% of the measured one in two of them, but three times too small in YFe₂, and in 29 crystals whose d ln m/d ln V was 1 or more, another meta-GGA found no magnetic order in half, and typically differed by a factor of two in the rest."}, "notes": ["r²SCAN can give V, Cr or Mn moments that are too large, or that the real metal lacks, and may then make it far too soft. In one test, on ten metals in which a third or more of the atoms were of those elements and had at least 1 μB, three bulk moduli were 24 to 43% below the measured ones, and the rest within 18%.", "The remaining notes are on the crystal's structure and ground state.", "r²SCAN can give a metal moments that are too large, or that the real one lacks, and can choose the wrong order.", "r²SCAN's large moments on Mn made several metals' volumes over 5% too large in our tests."], "caution": "The crystal's structure or ground state is in some doubt; see the notes after the results.", "values": {"log_moment_slope_with_log_volume": 0.78, "hydrostatic_bulk_modulus_GPa": 119}, "structure": {"cell": {"a": 2.913, "c": 17.974}, "sites": [["Zn", "2b", 0, 0, 0.25], ["Mn", "2a", 0, 0, 0], ["Mn", "4f", "1/3", "2/3", 0.1314], ["N", "4f", "1/3", "2/3", 0.5679]], "relaxed_in": "r²SCAN", "starting_structure": "a calculated one from the Open Quantum Materials Database"}, "ground_state": {"method": "r²SCAN", "program": "dft", "energy_above_hull_meV_per_atom": 38, "magnetic_order": "antiferromagnetic"}, "notes_on_the_results": {"notes": ["With 2% less and more volume (steps of 0.02 in ln V), and the shape and atoms relaxed, in the same magnetic order, the pressure changes by +2.51 and −2.25 GPa, which is a bulk modulus of 119 GPa. Each 1% of volume changes a by 0.33% and c by 0.35%.", "The integral of the spin density's size, which is 1.89 μB per atom, changes by −1.58% when squeezed and by +1.54% when stretched, so d ln m/d ln V is 0.78.", "The remaining notes are on the crystal's structure and ground state.", "In its magnetic order, a distortion strains the crystal by up to 1.5% and shifts atoms by up to 0.08 Å, which is averaged out in the structure that is given."]}, "run_times": {"this_property": ["r²SCAN relaxation in a fixed cell, 6 runs (24 atoms, 336 k-points, spin-polarised): from 26 s (1 step) to 64 s (5 steps) on 16 vCPUs (AMD EPYC), summing to 4.5 min."]}}